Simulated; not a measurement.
{"title": "H* + H* → H₂(g), at two bonded surface atoms (Ga–H and N–H) on GaN(10-10), strained by +1.5% in its plane", "sort": "recombinative desorption", "process": "epitaxy on GaN from the vapour, or its doping, pretreatment or contamination", "equation": "H* + H* → H₂(g)", "surface": "GaN(10-10), strained by +1.5% in its plane: the unreconstructed m-plane. It is clean but for the reacting site. The site is two bonded surface atoms (Ga and N), which each bear H. In the equation, * marks a group on the surface.", "series": [{"series": "recombinative desorption, as the strain changes (reaction: H* + H* → H₂(g); crystal: GaN; face: (10-10); cover of the other sites: none; at two bonded surface atoms (Ga–H and N–H))", "what_changes": "the strain", "here": "strained by +1.5% in its plane"}, {"series": "recombinative desorption, as the reaction changes (crystal: GaN; face: (10-10); cover of the other sites: none; site: two bonded surface atoms; strain: strained by +1.5% in its plane)", "what_changes": "the reaction", "here": "H* + H* → H₂(g), at two bonded surface atoms (Ga–H and N–H)"}], "method": {"slab": "The slab has 6 atomic layers, and was built, before its strain, at the bulk's r²SCAN+rVV10 lattice constants. Its lowest two layers are held, as is the underside's ending of H. The top's reconstruction and cover were chosen, and weren't tested against others. For this record DFT relaxed all but the 48 held atoms of the slab's 114 (Ga₄₈N₄₈H₁₈), in a periodic cell of 12.90 by 10.50 Å at 90° (1.35 nm²) that is 22.5 Å high.", "dft": "Plane-wave PAW DFT in our DFT code, with a cutoff of 510 eV (around which the plane waves fade out), a 2×2 mesh of k-points shifted from Γ by 0.5 and 0.5 of a step, Gaussian smearing of 0.02 eV and a dipole correction. Each gas is one molecule in a box, at the same cutoff. Structures were converged on r²SCAN+rVV10's own forces, to 0.03 eV/Å unless a doubt says otherwise, by our optimiser, in which a learned potential only chooses the next point. Each energy is then a single point with a search for lower electronic states, magnetic ones included. The values in HSE06-D3(BJ), rev-vdW-DF2, RPBE and ωB97M-V are such single points on r²SCAN+rVV10's structures, and not those methods' own minima or saddles. RPBE has no dispersion term, so can put a state that dispersion binds, as it does a large adsorbed molecule, far too high.", "search": "Paths were searched with the potential PET-MAD (PET-MAD-S 1.6, learned from r²SCAN without spin), with D3(BJ) added. From 1 choice of reacting atoms it relaxed 95 poses with the bonds half made, tried to climb from 1 of them to saddles, and drove the bonds from 10 other starts, and found 11 paths, repeats included. One of the lowest paths was then tried in DFT. Each saddle has a negative curvature in DFT, and was followed down on both sides. A lower path, or another reaction altogether, may exist.", "zero_point_terms": "They are harmonic, from the vibrations of 8 atoms at and around the reacting bonds, with all the others held. Each is for r²SCAN+rVV10's own states, and needn't suit a method whose value is between others.", "warnings": "The optimiser's points go through the program's interface for dynamics, which can warn of a trajectory's energy whenever the search jumps to an unrelated structure. A real change of electronic state at a given structure shows against its single point, and is then listed as a doubt."}, "known_errors": ["This sort of step missed our check against measurements. Against 6 measured barriers to the desorption of H₂ from Si, Ge and diamond, and of HCl and HBr from Ge, with zero-point terms added and the lowest of our mechanisms for each, r²SCAN+rVV10 was off by 0.33 eV on average (15% of their mean size), and too high in 4. On the same structures the error was 0.34 eV (15%) in HSE06-D3(BJ), 0.43 eV (19%) in rev-vdW-DF2, 0.49 eV (21%) in RPBE. Of 8 differences over 0.3 eV between those cases, r²SCAN+rVV10 had the right sign in 8, and was off by 0.63 eV (39%) on average. Most of the references rest on desorption peaks with an assumed prefactor, and are uncertain by about 15%. The largest misses, on diamond, are each for one mechanism. ", "In 94 random steps of this kind, a second search with two to four times the tries found a path more than 0.1 eV lower, or one with no barrier, in 6, where barriers averaged 1.0 eV. Six slower ones hadn't ended, and neither search can find a mechanism that wasn't among its routes.", "On our structures, mostly of non-metals, VASP's single points repeated 133 of r²SCAN+rVV10's barriers to 0.008 eV on average (1% of their mean size), and 159 reaction energies to 0.012 eV (1%). A finer k-mesh moved such values by under 0.01 eV on average (under 1%), and by 0.17 eV at most.", "Energies are electronic ones, extrapolated to no smearing, with no zero-point, thermal or entropy terms and no spin–orbit coupling. They hold for this slab and coverage, and the slab's size wasn't varied for this case."], "reacting_bonds": {"site_and_mechanism": "the two groups join and leave", "bonds_to_form": ["H113–H114"], "bonds_to_break": ["Ga2–H113", "N6–H114"]}, "outcome": "One saddle was found on the path.", "values": [{"quantity": "barrier", "definition": "The energy of the saddle less that of the surface before the step.", "eV": {"r²SCAN+rVV10": 2.43, "HSE06-D3(BJ)": 2.48, "rev-vdW-DF2": 2.35, "RPBE": 2.36, "ωB97M-V": 2.64}, "agreement": "The slab's 4 methods with dispersion span 0.29 eV, or 12% of r²SCAN+rVV10's value.", "zero_point_term_to_add_eV": {"r²SCAN+rVV10": -0.15}}, {"quantity": "reverse barrier", "definition": "The energy of the saddle less that of the path's end.", "eV": {"r²SCAN+rVV10": 0.68, "HSE06-D3(BJ)": 0.67, "rev-vdW-DF2": 0.73, "RPBE": 0.77, "ωB97M-V": 0.82}, "agreement": "The slab's 4 methods with dispersion span 0.15 eV, or 22% of r²SCAN+rVV10's value.", "zero_point_term_to_add_eV": {"r²SCAN+rVV10": -0.01}}, {"quantity": "reaction energy", "definition": "The energy of the products apart less that of the surface before the step. It's negative where the step releases energy. The surface after is the lowest of 2 relaxed forms.", "eV": {"r²SCAN+rVV10": 1.9, "HSE06-D3(BJ)": 1.99, "rev-vdW-DF2": 1.72, "RPBE": 1.55, "ωB97M-V": 1.99}, "agreement": "The slab's 4 methods with dispersion agree on the sign, and span 0.27 eV, or 14% of r²SCAN+rVV10's value. RPBE, without dispersion, has the same sign as r²SCAN+rVV10.", "zero_point_term_to_add_eV": {"r²SCAN+rVV10": -0.24}}, {"quantity": "reaction energy before anything leaves", "definition": "The energy of the path's end less that of the surface before the step.", "eV": {"r²SCAN+rVV10": 1.75, "HSE06-D3(BJ)": 1.82, "rev-vdW-DF2": 1.62, "RPBE": 1.59, "ωB97M-V": 1.82}, "agreement": "The slab's 4 methods with dispersion agree on the sign, and span 0.20 eV, or 11% of r²SCAN+rVV10's value. RPBE, without dispersion, has the same sign as r²SCAN+rVV10.", "zero_point_term_to_add_eV": {"r²SCAN+rVV10": -0.14}}, {"quantity": "desorption energy of what leaves", "definition": "The energy of the products apart less that of the path's end. It includes the surface's relaxation afterwards, and no barrier to it was searched for.", "eV": {"r²SCAN+rVV10": 0.15, "HSE06-D3(BJ)": 0.17, "rev-vdW-DF2": 0.1, "RPBE": -0.04, "ωB97M-V": 0.17}, "agreement": "The slab's 4 methods with dispersion agree on the sign, and span 0.07 eV, or 47% of r²SCAN+rVV10's value. RPBE, without dispersion, has the opposite sign to r²SCAN+rVV10.", "zero_point_term_to_add_eV": {"r²SCAN+rVV10": -0.1}}], "rate_constants": {"about": "log₁₀ of rates in s⁻¹ over one saddle at one site, by harmonic transition-state theory. Each takes its method's energies, and r²SCAN+rVV10's quantum vibrations of the atoms that the zero-point terms cover, with those under 50 cm⁻¹ raised to that. The spread is that of the methods with dispersion. It isn't the whole error, since tunnelling, other paths, anharmonic motion and the other atoms' entropy are left out. None is given where a barrier is too low for the theory, or from a molecule that the method binds by under 3kT. They haven't been checked against measurements, and aren't rates of growth or etching.", "tables": [{"of": "From the surface before the step over the saddle.", "rates": [{"celsius": 700, "log10_per_second": {"r²SCAN+rVV10": 1.5, "HSE06-D3(BJ)": 1.2, "rev-vdW-DF2": 1.9, "RPBE": 1.8, "ωB97M-V": 0.4}, "spread_in_decades": 1.5}, {"celsius": 900, "log10_per_second": {"r²SCAN+rVV10": 3.5, "HSE06-D3(BJ)": 3.3, "rev-vdW-DF2": 3.9, "RPBE": 3.8, "ωB97M-V": 2.6}, "spread_in_decades": 1.3}, {"celsius": 1100, "log10_per_second": {"r²SCAN+rVV10": 5.0, "HSE06-D3(BJ)": 4.8, "rev-vdW-DF2": 5.3, "RPBE": 5.2, "ωB97M-V": 4.2}, "spread_in_decades": 1.1}]}]}, "states": {"about": "All of these are r²SCAN+rVV10's, unless a key names another method. An atom's number is its place in the cell, and a bonded neighbour is any atom within about 1.3 times the sum of the covalent radii, which at a saddle can be a mere contact. Energies count from the surface before the step, with any arriving gas far away. An imaginary wavenumber is from DFT's curvature along a direction that the optimiser's model gave, so its size is a lower limit. Stiff vibrations are the harmonic ones above 1300 cm⁻¹, of the atoms around the reacting bonds alone. A slab's gap and edges are those of the whole thin slab at its k-points, surface states and underside included, so they aren't the material's own. Those points omit Γ, so they can overstate even the slab's gap, and serve only to compare states. Where a molecule has no bound empty level, its LUMO is a state of its box. The dipole is the whole cell's, and is positive where its positive end is on top.", "in_order": [{"state": "the surface before the step", "is": "a minimum", "energy_eV": 0.0, "lengths_Å": {"H113–H114": 2.76, "Ga2–H113": 1.55, "N6–H114": 1.02}, "stiff_vibrations_per_cm": [1978, 3444], "bonded_neighbours_Å": {"Ga2": "H113 1.55, N22 1.98, N23 1.98, N6 2.00", "N6": "H114 1.02, Ga27 1.95, Ga26 1.95, Ga2 2.00", "H113": "Ga2 1.55", "H114": "N6 1.02"}, "bader_charges_e": {"Ga2": 1.51, "N6": -1.48, "H113": -0.39, "H114": 0.36}, "gap_eV": {"r²SCAN+rVV10": 2.55, "HSE06-D3(BJ)": 3.37}, "band_edges_from_the_vacuum_eV": {"r²SCAN+rVV10": {"highest_filled": -5.76, "lowest_empty": -3.21}, "HSE06-D3(BJ)": {"highest_filled": -6.17, "lowest_empty": -2.8}}, "dipole_e_Å": 0.18}, {"state": "the path's start", "is": "a minimum", "energy_eV": 0.0, "lengths_Å": {"H113–H114": 2.77, "Ga2–H113": 1.55, "N6–H114": 1.02}}, {"state": "the saddle", "is": "a saddle", "energy_eV": 2.43, "lengths_Å": {"H113–H114": 0.94, "Ga2–H113": 1.88, "N6–H114": 1.56}, "angles_deg": {"Ga2–H113–H114": 72, "N6–H114–H113": 147}, "imaginary_wavenumber_per_cm": 1169, "stiff_vibrations_per_cm": [1586, 1993], "bonded_neighbours_Å": {"Ga2": "H114 1.82, H113 1.88, N6 1.91, N22 1.91, N23 1.91", "N6": "Ga26 1.90, Ga27 1.90, Ga2 1.91", "H113": "H114 0.94, Ga2 1.88", "H114": "H113 0.94, Ga2 1.82"}, "bader_charges_e": {"Ga2": 1.63, "N6": -1.6, "H113": -0.32, "H114": 0.27}, "gap_eV": {"r²SCAN+rVV10": 2.54, "HSE06-D3(BJ)": 3.36}, "dipole_e_Å": 0.18}, {"state": "the path's end", "is": "a minimum", "energy_eV": 1.75, "lengths_Å": {"H113–H114": 0.76, "Ga2–H113": 2.47, "N6–H114": 3.36}, "stiff_vibrations_per_cm": [4194], "bonded_neighbours_Å": {"Ga2": "N6 1.82, N22 1.92, N23 1.92", "N6": "Ga2 1.82, Ga27 1.89, Ga26 1.89", "H113": "H114 0.76", "H114": "H113 0.76"}, "bader_charges_e": {"Ga2": 1.58, "N6": -1.6, "H113": 0.05, "H114": -0.04}, "gap_eV": {"r²SCAN+rVV10": 2.54, "HSE06-D3(BJ)": 3.37}, "dipole_e_Å": 0.24}, {"state": "the surface after the step", "is": "a minimum", "bonded_neighbours_Å": {"Ga2": "N6 1.81, N22 1.91, N23 1.91", "N6": "Ga2 1.81, Ga27 1.89, Ga26 1.89"}, "bader_charges_e": {"Ga2": 1.54, "N6": -1.59}, "gap_eV": {"r²SCAN+rVV10": 2.52, "HSE06-D3(BJ)": 3.34}, "band_edges_from_the_vacuum_eV": {"r²SCAN+rVV10": {"highest_filled": -5.82, "lowest_empty": -3.3}, "HSE06-D3(BJ)": {"highest_filled": -6.21, "lowest_empty": -2.87}}, "dipole_e_Å": 0.17}, {"state": "the leaving gas", "is": "a molecule of H₂", "lengths_Å": {"H113–H114": 0.74}, "stiff_vibrations_per_cm": [4428], "bonded_neighbours_Å": {"H113": "H114 0.74", "H114": "H113 0.74"}, "bader_charges_e": {"H113": 0.0, "H114": 0.0}, "homo_lumo_gap_eV": {"r²SCAN+rVV10": 10.91, "HSE06-D3(BJ)": 11.48}}]}, "structures": {"about": "Positions in Å of the reacting groups and the atoms that hold them, with the vacuum along +z. The slab is periodic in its plane, so two bonded atoms may be printed a cell apart. The minima and saddles are r²SCAN+rVV10's.", "the path's start": "Ga2 4.84 2.57 13.96; N6 4.84 4.56 13.79; N22 3.24 1.95 12.96; N23 6.43 1.95 12.96; Ga26 3.19 5.21 12.98; Ga27 6.49 5.21 12.98; H113 4.84 2.18 15.46; H114 4.84 4.86 14.77", "the saddle": "Ga2 4.84 2.68 13.64; N6 4.84 4.58 13.80; N22 3.22 1.92 12.96; N23 6.46 1.92 12.96; Ga26 3.23 5.22 13.03; Ga27 6.45 5.22 13.03; H113 4.84 2.90 15.51; H114 4.84 3.75 15.12", "the path's end": "Ga2 4.84 2.76 13.59; N6 4.84 4.56 13.81; N22 3.23 1.93 12.96; N23 6.45 1.93 12.96; Ga26 3.23 5.21 13.04; Ga27 6.44 5.21 13.04; H113 4.83 1.22 15.52; H114 4.83 1.90 15.85"}, "run_times": ["relaxations with the learned potential PET-MAD and D3(BJ) (114 atoms): 46 s on 8 vCPUs (AMD EPYC).", "search for the step's paths with the learned potential PET-MAD and D3(BJ) (114 atoms): 552 s on 16 vCPUs (AMD EPYC).", "r²SCAN+rVV10 relaxation in our DFT code, with the learned potential PET-MAD choosing the steps, 3 runs (112 to 114 atoms): 67 to 141 s each on 16 vCPUs (AMD EPYC, Intel Xeon).", "r²SCAN+rVV10 single point in our DFT code, with a search for lower electronic states, 7 runs (112 to 114 atoms): 115 to 212 s each on 16 vCPUs (AMD EPYC, Intel Xeon).", "r²SCAN+rVV10 search for saddles and their ends in our DFT code, with the learned potential PET-MAD choosing the steps (114 atoms): 947 s on 16 vCPUs (Intel Xeon).", "r²SCAN+rVV10 relaxation of a molecule in our DFT code, with the learned potential PET-MAD choosing the steps (2 atoms): 31 s on 8 vCPUs (Intel Xeon).", "r²SCAN+rVV10 single point of a molecule in our DFT code, with a search for lower electronic states (2 atoms): 66 s on 8 vCPUs (Intel Xeon).", "rev-vdW-DF2 single point of a molecule in our DFT code, with a search for lower electronic states (2 atoms): 39 s on 8 vCPUs (Intel Xeon).", "RPBE single point of a molecule in our DFT code, with a search for lower electronic states (2 atoms): 8 s on 8 vCPUs (AMD EPYC).", "HSE06-D3(BJ) single point of a molecule in our DFT code, with a search for lower electronic states (2 atoms): 12 s on 8 vCPUs (AMD EPYC).", "ωB97M-V single point of a molecule in our DFT code, with a search for lower electronic states (2 atoms): 26 s on 8 vCPUs (AMD EPYC).", "rev-vdW-DF2 single point in our DFT code, with a search for lower electronic states (114 atoms): 162 s on 16 vCPUs (Intel Xeon).", "RPBE single point in our DFT code, with a search for lower electronic states (114 atoms): 73 s on 16 vCPUs (AMD EPYC).", "HSE06-D3(BJ) single point in our DFT code, with a search for lower electronic states (114 atoms): 24 s on one H100.", "ωB97M-V single point in our DFT code, with a search for lower electronic states (114 atoms): 66 s on one H100.", "rev-vdW-DF2 single points on 3 structures in our DFT code, with a search for lower electronic states (114 atoms): 761 s on 16 vCPUs (Intel Xeon).", "RPBE single points on 3 structures in our DFT code, with a search for lower electronic states (114 atoms): 168 s on 16 vCPUs (AMD EPYC).", "HSE06-D3(BJ) single points on 3 structures in our DFT code, with a search for lower electronic states (114 atoms): 3,788 s on 16 vCPUs (Intel Xeon).", "ωB97M-V single points on 3 structures in our DFT code, with a search for lower electronic states (114 atoms): 178 s on one H100.", "r²SCAN+rVV10 force constants by finite differences in our DFT code, 4 runs (112 to 114 atoms): 529 to 1,259 s each on 16 vCPUs (AMD EPYC, Intel Xeon).", "r²SCAN+rVV10 force constants by finite differences in our DFT code (2 atoms): 26 s on 8 vCPUs (AMD EPYC)."]}